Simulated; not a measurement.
{"formula": "BaAuI6", "space_group": "P-1", "property": "orbital make-up of the electronic states", "method": {"name": "r²SCAN+rVV10, with Löwdin's projections of the states", "program": "our DFT code", "known_error": "In our tests on 61 crystals, our DFT code and VASP agreed within 0.05 eV on a centre and 1 point on a share nine times in ten, but another choice of orbitals often changes a share by 10 to 60% of itself, and typically moves a centre by 0.1 eV, or by 0.3 for an early metal's d and 0.7 for a metal's p."}, "notes": ["Our DFT code projects the states on free atoms' orbitals, made orthogonal by Löwdin's method, and our own script averages over energy, so counts and shares are approximate.", "A shell's centre is the mean energy of the middle 80% of its filled states, over all its element's atoms, and its marks are the means around their 10% and 90% points. Its count includes its share of the bonds, so a formally empty shell has one too.", "Energies are from the Fermi level, and states are counted down to −12 eV, or −17 for Ba 5p and I 5p. A shell may have gaps between its marks, so its centre is a mean and needn't be a level. Weight in a distant band can pull a mark far out, and the centre too.", "Densities of states are of both spins, and are converged to about 5%, except beside narrow peaks and in dips. Those at the Fermi level are averaged over about 0.1 eV, so beside a steep edge they take in its tail.", "The rest of the states lies in shells that aren't named, such as most elements' outer s, or in no orbital, as between the atoms. Most metals' empty p shells aren't projected on, so their neighbours' counts and shares take in part of that weight.", "The empty d shell of Ba is projected on for the shares, and not for the counts.", "The d shell of Ba is wide enough to take in part of the neighbours' states, so its weight at the Fermi level can be too high.", "These states are calculated without spin–orbit coupling, which would split Au 5d, Ba 5p and I 5p."], "caution": "The crystal's structure or ground state is in some doubt; see the notes after the results.", "values": {"filled_shells": {"Ba 5p": {"electrons_per_atom": 6.0, "centre_eV": -13.42, "lower_mark_eV": -13.8, "upper_mark_eV": -12.7}, "Au 5d": {"electrons_per_atom": 9.3, "centre_eV": -4.94, "lower_mark_eV": -6.1, "upper_mark_eV": -3.2}, "I 5p": {"electrons_per_atom": 5.3, "centre_eV": -2.37, "lower_mark_eV": -4.7, "upper_mark_eV": -1.0}}, "states_at_the_fermi_level_per_eV_per_atom": 0.14, "mean_states_per_eV_per_atom_in_ranges_from_the_fermi_level": {"−1.5 to 0 eV": 0.75, "−0.3 to 0 eV": 0.091, "0 to 0.3 eV": 0.35, "0 to 1.5 eV": 0.25}, "shares_at_the_fermi_level_percent": {"I 5p": 82, "Au 5d": 12, "Ba 5d": 2, "the rest": 4}, "states_at_the_fermi_level_per_eV_per_atom_of_its_element": {"Ba 5d": 0.021, "Au 5d": 0.13, "I 5p": 0.15}}, "structure": {"cell": {"a": 6.532, "b": 6.467, "c": 8.372, "alpha": 73.47, "beta": 73.39, "gamma": 90.36}, "sites": [["Ba", "1a", 0, 0, 0], ["Au", "1f", 0.5, 0, 0.5], ["I", "2i", 0.174, 0.2424, 0.5337], ["I", "2i", 0.2482, 0.5062, -0.0016], ["I", "2i", 0.428, 0.8947, 0.2362]], "relaxed_in": "r²SCAN+rVV10", "starting_structure": "a calculated one from the Alexandria database"}, "ground_state": {"method": "r²SCAN+rVV10", "program": "our DFT code", "energy_above_hull_meV_per_atom": 66, "magnetic_order": "none"}, "notes_on_the_results": {"notes": ["Within 1.5 eV of the Fermi level the density of states, per eV and atom and averaged over about 0.1 eV, is highest (1.58) at −1.05 eV. Within 1.5 eV of the Fermi level it is lowest (0.010) at the upper end of that range.", "The remaining notes are on the crystal's structure and ground state.", "The crystal's relaxation moved far from the starting structure.", "In our runs, under 1% of the halogen-rich crystals that began from a measured structure were metals without moments. So the real crystal may distort, split its valences or take moments, and have a gap, though HSE06 seldom opened one in such a metal's own structure."]}, "run_times": {"this_property": ["Our DFT code, r²SCAN+rVV10 single point with density of states, 2 runs (8 atoms, 180 k-points, 1,089-point k-mesh for the density of states): 1.8 to 3.0 min each on 16 vCPUs (Intel Xeon).", "Of these, the runs added for the analysis of the shells (methods run: r²SCAN+rVV10) used 28 vCPU-minutes.", "Of these, the runs added for the analysis of the Fermi level (methods run: r²SCAN+rVV10) used 49 vCPU-minutes.", "A calculation may also rest on runs that weren't added for it."]}}